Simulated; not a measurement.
{"formula": "La7OsCl12", "space_group": "R-3", "property": "electric field gradients and quadrupole couplings", "method": {"name": "r²SCAN+rVV10", "program": "dft", "known_error": "These runs use the DFT code's usual PAW data, as the ground state did."}, "notes": ["The gradients are for atoms at rest. Vzz is the tensor's principal value of largest size. A coupling is the size of eQVzz/h, for the isotope's tabulated quadrupole moment Q (Stone, IAEA, INDC(NDS)-0833, 2021). A site's number counts its element's sites in the structure's order.", "Spin–orbit coupling is left out, which can move the gradients at and beside Os. In our tests it moved some heavy elements' by next to nothing, and Bi's in Bi₂Se₃ by over half.", "We haven't compared a gradient at Os with measurement, so the known error doesn't cover it.", "The gradients are those of the magnetic state, whose order, uneven filling of the orbitals or slight distortion can give a site a gradient or an asymmetry that the structure's symmetry forbids. Where it makes a site's atoms differ, the largest is given. An NQR line leaves out the hyperfine field of that order, which would split it.", "The remaining notes are on the crystal's structure and ground state.", "The ground state's band edges weren't searched for again with spin–orbit coupling, so its gap with that may be too wide. The ground state's two gaps alone don't show whether spin–orbit coupling has inverted the bands.", "r²SCAN+rVV10 can choose the wrong magnetic order, or give one to a crystal that really has none."], "caution": "The crystal's structure or ground state is in some doubt; see the notes after the results.", "structure": {"cell": {"a": 14.954, "c": 9.96}, "sites": [["La", "3a", 0, 0, 0], ["La", "18f", 0.0333, 0.1662, 0.3351], ["Os", "3b", 0, 0, 0.5], ["Cl", "18f", 0.0266, 0.5727, 0.1625], ["Cl", "18f", 0.0392, 0.1797, 0.8479]], "relaxed_in": "r²SCAN+rVV10", "starting_structure": "a calculated one from the Alexandria database"}, "values": {"sites": {"La1": {"Vzz_1e21_V_per_m2": -1.46, "asymmetry": 0.03, "isotope": "139La", "quadrupole_coupling_size_MHz": 7.26, "highest_NQR_line_MHz": 1.56}, "La2": {"Vzz_1e21_V_per_m2": -6.28, "asymmetry": 0.31, "isotope": "139La", "quadrupole_coupling_size_MHz": 31.3, "highest_NQR_line_MHz": 6.64}, "Os": {"Vzz_1e21_V_per_m2": -23.5, "asymmetry": 0.04, "Vzz_axis": "along c", "isotope": "189Os", "quadrupole_coupling_size_MHz": 489, "highest_NQR_line_MHz": 245}, "Cl1": {"Vzz_1e21_V_per_m2": -3.33, "asymmetry": 0.77, "isotope": "35Cl", "quadrupole_coupling_size_MHz": 6.59, "highest_NQR_line_MHz": 3.61}, "Cl2": {"Vzz_1e21_V_per_m2": -1.3, "asymmetry": 0.16, "isotope": "35Cl", "quadrupole_coupling_size_MHz": 2.57, "highest_NQR_line_MHz": 1.29}}}, "ground_state": {"method": "r²SCAN+rVV10", "program": "dft", "energy_above_hull_meV_per_atom": 82, "magnetic_order": "antiferromagnetic", "kind_of_order_is_decided_in_this_method": false}, "notes_on_the_results": {"notes": ["By Löwdin's projections in the DFT code, Os's d orbitals hold 7.03 electrons, and dxy + dx²−y² − (dxz + dyz)/2 − dz² is +0.03, with z along the axis of Vzz. These counts move charge from anions to cations, so they compare only between sites with like neighbours, and to about 0.03 electron. A positive imbalance makes Vzz more positive, but uneven p orbitals, which aren't counted, often outweigh it.", "The remaining notes are on the crystal's structure and ground state.", "The magnetic order is undecided, since the lowest states are too close to rank with confidence.", "In its magnetic order, a distortion shifts atoms by up to 0.01 Å, which is averaged out in the structure that is given.", "In r²SCAN+rVV10, a gap as narrow as this crystal's is often half the real one, or less."]}, "run_times": {"this_property": ["r²SCAN+rVV10 single point with electric field gradients (40 atoms, 90 k-points, spin-polarised): 5.9 min on 16 vCPUs (Intel Xeon).", "r²SCAN+rVV10 single point with electric field gradients on a coarser k-mesh as a check (40 atoms, 48 k-points, spin-polarised): 98 s on 16 vCPUs (Intel Xeon).", "r²SCAN+rVV10 single point (40 atoms, 108 k-points, spin-polarised): 36 min on 16 vCPUs (Intel Xeon).", "Together these used 12 vCPU-hours."]}}